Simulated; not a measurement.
{"formula": "WMoTeSe3", "space_group": "P3m1", "property": "refractive index and optical absorption", "method": {"name": "r²SCAN+rVV10 by independent particles, moved to HSE06's gap, without excitons, local fields, phonons or spin–orbit coupling", "program": "dft", "known_error": "In our tests on 54 crystals with direct gaps over 1.2 eV, it missed the refractive index measured below the gap by 3% on average, while Abbe numbers were about a quarter too high, and absorption near the edge was often only half the measured."}, "notes": ["Local fields would lower the index and the absorption most for light polarised perpendicular to its layers. In our tests on four layered semiconductors, that index less the one within the layers was 0.2 to 0.6 too high, so a large birefringence may be half the real one, and a small one many times too small or of the wrong sign. If p, d or f levels of W and Te form a band edge, spin–orbit coupling mixes them, which can brighten a weak or forbidden transition, though not one that parity forbids, and can shrink the spread between polarisations.", "The remaining notes are on the crystal's structure and ground state.", "Without spin–orbit coupling, a narrow gap in r²SCAN+rVV10 of a compound of Sb, Te, Hg or Tl can be too wide as well as too narrow.", "With spin–orbit coupling a gap in r²SCAN+rVV10 is usually too narrow, so it needn't be nearer the real one than the gap without."], "caution": "Some of these results are doubtful; see the notes after them.", "structure": {"cell": {"a": 3.359, "c": 26.793}, "sites": [["W", "1a", 0, 0, 0], ["W", "1b", "1/3", "2/3", 0.2577], ["Mo", "1a", 0, 0, 0.5145], ["Mo", "1b", "1/3", "2/3", 0.757], ["Te", "1a", 0, 0, 0.1878], ["Te", "1a", 0, 0, 0.3276], ["Se", "1a", 0, 0, 0.6958], ["Se", "1a", 0, 0, 0.8182], ["Se", "1b", "1/3", "2/3", 0.0614], ["Se", "1b", "1/3", "2/3", 0.4533], ["Se", "1b", "1/3", "2/3", 0.5757], ["Se", "1b", "1/3", "2/3", 0.9386]], "relaxed_in": "r²SCAN+rVV10", "starting_structure": "a calculated one from the Alexandria database"}, "values": {"refractive_index_at_long_wavelengths": 3.68, "electronic_permittivity": 13.6, "refractive_index_at_589_nm": 4.3, "refractive_index_at_589_nm_by_polarisation": {"across c": 4.63, "along c": 3.58}, "birefringence_at_long_wavelengths": 0.767, "birefringence_at_589_nm": 1.049, "abbe_number": null, "onset_of_direct_absorption_at_1_per_μm_eV": 1.42, "onset_above_band_gap_eV": 0.53, "onset_of_direct_absorption_at_10_per_μm_eV": 1.75, "direct_absorption_at_589_nm_per_μm": 16, "efficiency_of_an_ideal_solar_cell_0.5_μm_thick_by_direct_absorption_percent": 17.6}, "ground_state": {"method": "r²SCAN+rVV10", "program": "dft", "energy_above_hull_meV_per_atom": 46, "magnetic_order": "none"}, "notes_on_the_results": {"notes": ["Every transition is moved up by 0.27 eV, which makes the least direct gap 0.89 eV, as in HSE06. That is also its band gap.", "The transition across r²SCAN+rVV10's least direct gap, at K, is forbidden or nearly so: its Kane energy 2|p|²/m is under 0.01 eV. The first transition at that point whose mean Kane energy is 1 eV or more lies 0.77 eV higher.", "Direct absorption that is under 1 per μm, but can still matter in a thick piece, begins at the least direct gap of 0.89 eV.", "Some polarisation reaches 1 per μm at 1.41 eV, and at 1.85 eV all of them do, a spread of 0.44 eV. By axis, it is first reached at 1.41 eV across c and 1.85 eV along c.", "Up to 8 eV, the mean ε₂, smoothed by 0.1 eV, has peaks of 17 at 2.9 eV and 16 at 4.9 eV.", "Light of 589 nm lies above the direct gap, so the index there is the real part of a complex one, which we haven't tested and which can change fast with the wavelength. The mean index rises by 0.5338 from 656 to 486 nm, for an Abbe number of 6.2, which doesn't count, since the crystal absorbs at or near those wavelengths.", "Sunlight (AM1.5G) offers 52.1 mA/cm² above the band gap of 0.89 eV, of which a film 500 nm thick on a mirror, with no reflection at its front, absorbs 32.5. With only the radiative loss of a perfect absorber with that gap, a film's efficiency would be 17.6%.", "Spin–orbit coupling, which is left out, narrows the least direct gap by 0.30 eV, and may move the onsets by as much. A solar cell's efficiency could be far from this one.", "The onsets share the error of HSE06's gap. In our tests on 27 semiconductors to which it gave under 1 eV, HSE06 missed the measured gap by 0.2 eV on average.", "The remaining notes are on the crystal's structure and ground state.", "Another structure of this formula, one from the Materials Project in space group P3m1 too but with its atoms arranged differently, lies 20 meV per atom below the crystal."]}, "run_times": {"this_property": ["HSE06 single point with band energies (12 atoms, 64 k-points, bands at 5 k-points): 99 s on 16 vCPUs (Intel Xeon).", "HSE06 single point (12 atoms, 64 k-points): 36 s on 16 vCPUs (Intel Xeon).", "r²SCAN+rVV10 single point with independent-particle optics (12 atoms, 144 k-points, 162 bands, k·p interpolation between the k-points): 1.8 min on 4 vCPUs (Intel Xeon).", "r²SCAN+rVV10 single point with independent-particle optics (12 atoms, 144 k-points, 1 k-point for the optics, 38 empty bands): 95 s on 4 vCPUs (Intel Xeon).", "Together these used 49 vCPU-minutes."]}}